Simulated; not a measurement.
{"material": "Fd-3m YIr₂(111) on P6₃/mmc Cd(0001)", "family": "joints between two conductors", "design": {"substrate": "Cd", "film": "YIr2", "fit": 1}, "method": "One abrupt interface between two stoichiometric slabs in vacuum, at 0 K, with the film strained to the substrate. Indices are on the axes of each space group's standard setting. Each crystal was relaxed beforehand in r²SCAN+rVV10 in VASP. The learned potential PET-MAD ranked its faces and endings, and with D3 chose the arrangement, and but for magnetic metals and some other magnets set the film's thinning and inner displacements and each slab's far face, which DFT holds as they are. r²SCAN+rVV10 in our DFT code (PAW, 480 eV, dipole correction) relaxed up to 6 Å on each side of the interface, and the same atoms of each slab alone, for up to three pairs of endings. The values are those of the pair with the highest work of separation less the cost of its two cuts, which is the potential's less what the bare slabs gain in DFT.", "check_against_measurements": {"summary": "The works were compared with published values for 30 pairs. The 6 pairs of solid elements, whose values rest on estimated surface energies, were 0.27 J/m² off (root mean square), but the 24 of a metal on a carbide, nitride or boride, mostly measured as liquid drops and then raised by 28% (the median by which the solid metals' calculated surface energies exceed their liquids' measured surface tensions), were 1.3 J/m² too high on average, and their differences hardly beat predicting none (1.15 against 1.26 J/m²). The work functions of 41 faces, nearly all of elements, were 0.31 eV off, and 0.11 eV too low on average. Works between other compounds, and the distance, are unchecked. About a fifth of the library was added after this comparison: most of its magnets, ordered alloys and semimetals, every crystal of over 24 atoms, and those with Pr, Nd or a noble gas.", "properties": {"work of separation": {"bar": "missed, with an error in a change of 1.18 J/m², against a bar of 0.45 and 1.44 for predicting no change", "least_change_taken_as_resolved": "1.45 J/m²"}, "contact potential": {"bar": "missed, with an error in a change of 0.41 eV, against a bar of 0.30 and 0.82 for predicting no change", "least_change_taken_as_resolved": "0.45 eV"}}}, "warnings": ["Nothing tests how far the two crystals would react in time, or whether this interface could be grown. Other faces, endings or oxygen contents can give very different values."], "caution": "Some of these results are doubtful; see the notes after them.", "substrate": {"formula": "Cd", "space_group": "P6_3/mmc", "lattice_lengths_A": [2.981, 2.981, 5.549], "face": "(0001)", "cells_in_the_ending": 1, "outer_planes_before_relaxing": "Cd, Cd at 2.8 Å", "bare_work_function_eV": 3.79}, "film": {"formula": "YIr2", "space_group": "Fd-3m", "lattice_lengths_A": [7.514, 7.514, 7.514], "face": "(111)", "cells_in_the_ending": 1, "outer_planes_before_relaxing": "Ir, Y at 0.5 Å, Ir₃ at 2.2 Å", "on_the_relaxed_bare_face": "each element's outermost atom lies at a depth of 0.0 Å for Ir and 0.4 Å for Y", "note": "The lattice lengths are the unstrained crystal's, and the bare levels the strained film's.", "bare_work_function_eV": 3.61}, "fit": "1 cell of YIr₂(111) on 3 of Cd(0001), with [1-10] along [1-100], in 23.1 Å² and 33 atoms; the film is strained by −2.8% and −2.8% in the plane and +2.6% along its normal", "values": {"work_of_separation_J_per_m2": 2.67, "shortest_distance_across_A": 2.73, "contact_potential_eV": -0.18}, "standard_errors": {}, "definitions": {"work_of_separation_J_per_m2": "The energy to part the interface into two relaxed slabs, with the film still strained.", "shortest_distance_across_A": "The shortest distance between an atom of the substrate and one of the film.", "contact_potential_eV": "The film's work function less the substrate's, on the bare faces that join."}, "search": ["the learned potential PET-MAD, with D3's dispersion, relaxed 30 placings of 3 pairs of endings, and has a work of separation of 2.93 J/m² for this one", "Cd ends, before relaxing and in one cell of its face, in Cd, Cd at 2.8 Å", "YIr₂ ends, before relaxing and in one cell of its face, in Ir, Y at 0.5 Å, Ir₃ at 2.2 Å"], "other_endings": ["in the same DFT with YIr₂ ending in Y, Ir at 0.5 Å, Y at 1.1 Å, Ir₃ at 2.7 Å, which ranks 0.88 J/m² behind: contact potential −0.05 eV and work of separation 1.99 J/m², with a bare work function of 3.74 eV for YIr₂ and Ir–Cd nearest across (its joined cell's furthest atom, of Cd, moved 0.83 Å; less sure, for a slab that may have changed form)", "in the same DFT with YIr₂ ending in Y, Ir₃ at 1.6 Å, which ranks 0.97 J/m² behind: contact potential −1.57 eV and work of separation 1.70 J/m², with a bare work function of 2.22 eV for YIr₂ and Y–Cd nearest across (its joined cell's furthest atom, of Cd, moved 1.15 Å)"], "bonding": "shortest distance across 2.73 Å (Ir–Cd, the film's atom first); contacts within 1.17 times their covalent radii and 0.7 Å of both atoms' shortest: Ir–Cd 34.7 per nm² at 2.73–3.18 Å, Y–Cd 17.3 per nm² at 3.03–3.18 Å", "structure": {"cell_A": [[0.0, 5.163, 0.0], [-4.471, -2.582, 0.0], [0.0, 0.0, 40.32]], "symbols": "Cd Cd Cd Cd Cd Cd Cd Cd Cd Cd Cd Cd Cd Cd Cd Y Ir Ir Ir Y Ir Y Ir Ir Ir Y Ir Y Ir Ir Ir Y Ir", "substrate_atoms": 15, "positions_from_the_learned_potential_A": [[-1.5, 0.86, 7.37], [-2.98, 1.72, 10.18], [-1.49, 0.86, 12.9], [-2.99, 1.69, 15.42], [-1.81, -0.29, 20.04], [-2.99, -1.72, 7.37], [-0.0, 1.72, 10.18], [-2.98, -1.72, 12.9], [-0.07, 1.67, 15.86], [-2.59, 3.19, 17.97], [-0.0, 3.44, 7.37], [-1.49, -0.86, 10.18], [-0.0, 3.44, 12.9], [-1.49, -0.84, 15.54], [-4.09, 0.82, 18.11], [-1.85, -0.38, 32.95], [-4.08, -1.69, 31.48], [-1.87, 2.2, 31.49], [-4.07, 0.93, 31.49], [-1.85, -0.37, 29.76], [-0.37, 2.21, 29.31], [-3.35, 2.21, 28.69], [-1.11, 3.5, 27.06], [-3.35, -0.37, 27.07], [-1.11, 0.92, 27.06], [-3.34, 2.22, 25.38], [-1.85, -0.37, 24.85], [-0.36, 2.22, 24.28], [-2.6, 0.93, 22.65], [-0.36, 4.8, 22.63], [-2.59, 3.51, 22.61], [-0.36, 2.23, 20.97], [-3.35, 2.19, 20.38]], "relaxed_positions_A": [[-1.5, 0.86, 7.37], [-2.98, 1.72, 10.18], [-1.49, 0.86, 12.9], [-2.96, 1.7, 15.45], [-1.81, -0.27, 20.01], [-2.99, -1.72, 7.37], [-0.0, 1.72, 10.18], [-2.98, -1.72, 12.9], [-0.04, 1.7, 15.73], [-2.84, 3.3, 18.0], [-0.0, 3.44, 7.37], [-1.49, -0.86, 10.18], [0.0, 3.44, 12.9], [-1.47, -0.83, 15.57], [-4.24, 0.85, 18.1], [-1.84, -0.39, 32.96], [-4.07, -1.7, 31.5], [-1.86, 2.19, 31.5], [-4.06, 0.92, 31.5], [-1.85, -0.38, 29.77], [-0.36, 2.2, 29.32], [-3.34, 2.2, 28.71], [-1.1, 3.49, 27.08], [-3.34, -0.38, 27.08], [-1.1, 0.91, 27.08], [-3.35, 2.2, 25.39], [-1.85, -0.38, 24.88], [-0.37, 2.2, 24.27], [-2.6, 0.92, 22.66], [-0.38, 4.79, 22.61], [-2.6, 3.5, 22.64], [-0.36, 2.22, 20.96], [-3.37, 2.16, 20.42]], "largest_force_eV_per_A": 0.019}, "notes_on_the_results": {"warnings": ["The joined cell has rearranged, moving an atom of Cd in Cd by 2.0 Å, and another search could end elsewhere.", "The crystals have begun to react or mix, and the values include that. These atoms have lost at least half of their shortest bonds to their own crystal, and are bonded to the other: 1 Cd of Cd (from Cd to Ir)."]}, "run_times": ["structure search with the learned potential PET-MAD and D3 (33 atoms): 114 s on 16 vCPUs (AMD EPYC).", "r²SCAN+rVV10 relaxation of a slab in our DFT code, 5 runs (15 to 33 atoms): 21 to 252 s each on 16 vCPUs (AMD EPYC, Intel Xeon).", "r²SCAN+rVV10 single point of a slab in our DFT code, 5 runs (15 to 33 atoms): 27 to 111 s each on 16 vCPUs (AMD EPYC).", "r²SCAN+rVV10 relaxation of a slab in our DFT code, 2 runs (18 atoms): 73 s each on 16 vCPUs (AMD EPYC, Intel Xeon).", "r²SCAN+rVV10 single point of a slab in our DFT code, 2 runs (18 atoms): 80 to 87 s each on 16 vCPUs (AMD EPYC, Intel Xeon)."]}